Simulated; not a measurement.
{"formula": "Mg(HSeO3)2·4H2O", "space_group": "C2/c", "property": "band gap under pressure", "method": {"name": "r²SCAN+rVV10, from cells of slightly less and more volume with the shape and atoms relaxed, at 0 K", "program": "dft", "known_error": "In our tests of r²SCAN on nine mostly stiff crystals without moments, the gap's dE/d ln V was on average 1.0 eV from the measured one and its dE/dP 7 meV per GPa, though a soft crystal's error per GPa can be many times that."}, "notes": ["Its molecules, chains or layers are only weakly bound to one another, so the modulus, and any slope per GPa, is rough.", "The remaining notes are on the crystal's structure and ground state.", "The gap in r²SCAN+rVV10 is typically 20 to 30% too narrow, by our tests."], "caution": "Some of these results are doubtful; see the notes after them.", "values": {"gap_slope_with_pressure_meV_per_GPa": -9.5, "gap_slope_with_log_volume_eV": 0.29, "least_direct_gap_slope_with_log_volume_eV": 0.22, "hydrostatic_bulk_modulus_GPa": 31.0}, "structure": {"cell": {"a": 14.54, "b": 7.403, "c": 10.939, "beta": 126.89}, "sites": [["Mg", "4e", 0, 0.0313, 0.25], ["H", "8f", 0.0596, 0.3809, 0.3328], ["H", "8f", 0.0618, 0.3195, 0.8316], ["H", "8f", 0.176, 0.4317, 0.064], ["H", "8f", 0.1792, 0.2291, 0.2272], ["H", "8f", 0.2323, 0.4878, 0.9834], ["Se", "8f", 0.1377, 0.135, 0.6131], ["O", "4e", 0, 0.3031, 0.25], ["O", "4e", 0, 0.7581, 0.25], ["O", "8f", 0.1129, 0.037, 0.1898], ["O", "8f", 0.1398, 0.0339, 0.4782], ["O", "8f", 0.1579, 0.4687, 0.9658], ["O", "8f", 0.2108, 0.3545, 0.2399]], "relaxed_in": "r²SCAN+rVV10", "starting_structure": "a calculated one from the Materials Project"}, "ground_state": {"method": "r²SCAN+rVV10", "program": "dft", "energy_above_hull_meV_per_atom": 0, "band_gap_eV": 5.36, "magnetic_order": "none"}, "notes_on_the_results": {"notes": ["With 2% less and more volume (steps of 0.02 in ln V), and the shape and atoms relaxed, the pressure changes by +0.66 and −0.58 GPa, which is a bulk modulus of 31.0 GPa. Each 1% of volume changes a by 0.32%, b by 0.57% and c by 0.21%, and the angles too.", "The r²SCAN+rVV10 gap changes by −8 meV when squeezed and by +3 meV when stretched, so dE/d ln V is 0.29 eV and dE/dP is −9.5 meV per GPa. The two sides differ, so that slope is rough.", "The least direct gap changes by −6 meV when squeezed and by +3 meV when stretched, so its dE/d ln V is 0.22 eV and its dE/dP is −7.1 meV per GPa. The two sides differ, so that slope is rough.", "A slope of under 1 eV in the volume is within the method's error, so even its sign is unsure."]}, "run_times": {"this_property": ["r²SCAN+rVV10 relaxation in a fixed cell, 9 runs (46 atoms, 96 k-points): from 25 s (1 step) to 60 s (8 steps) on 16 vCPUs (AMD EPYC), summing to 6.1 min.", "r²SCAN+rVV10 single point with band energies, 3 runs (46 atoms, 24 k-points, bands at 53 k-points): 12 to 18 s each on 16 vCPUs (AMD EPYC), summing to 46 s.", "Together these used 1.8 vCPU-hours."]}}